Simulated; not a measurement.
{"material": "amorphous Ni₆₇Si₁₉Ir₁₄", "family": "amorphous metals", "design": {"base": "Ni", "second": "Ir", "second_percent": 14, "third": "Si", "third_percent": 19, "fourth": null, "fourth_percent": 0}, "nominal_atomic_percent": {"Ir": 14.0, "Ni": 67.0, "Si": 19.0}, "method": "One cell of this glass, which learned potentials quenched from the melt and DFT then relaxed. One cell's values scatter about the glass's. So fast a quench leaves more disorder than a real glass has, and the composition may really crystallise or unmix. VASP then calculated the cells in r²SCAN at one k-point, without spin. A cell counts as relaxed if no force is over 0.15 eV/Å. For the moduli, our DFT code relaxed the atoms of this cell further, to a tolerance of 0.01 eV/Å, in r²SCAN at one k-point, at VASP's volume and with spin treated as in VASP. No atom moved by more than 0.06 Å. Our DFT code then relaxed the atoms again under each of six strains, at ±1%. A cell gives no moduli if an atom then moves by over 0.15 Å. One k-point is coarse for a metal, so a finer mesh could move the moduli either way. The moduli are Voigt's averages, an upper bound. Neighbours are counted within the mean of their solid-angle shells, and their means are over the atoms. The mean bond length averages each kind of bond's median. The formation energy is from the elements' crystals and molecules, whose runs had their own cutoff and k-meshes, with no correction.", "check_against_measurements": {"summary": "Against measurements on amorphous metals, this method's mean error, and its root-mean-square error in a change, were: density 3% high and 9% (31 cases); Young's modulus 9% low and 17% (58 cases, and 2 with no value). Over amorphous materials of all sorts, they were 1% high and 2% for 50 bond lengths, and 1% high and 13% for 53 coordination numbers. No formation energy or thermal conductivity was compared. Magnetisations were compared almost only for alloys rich in Fe, Co and Ni. The spins start parallel, so a dilute alloy can keep a moment here and really be no ferromagnet, as Co₄₅Y₅₅ did, with 0.12 T. Moduli for which DFT relaxed the atoms under strain, as here, weren't compared with measurements. In those that were, a learned potential proposed how the atoms shift, which relaxes them less fully, and so gives stiffer values. So this record's method is probably further below measured moduli, on average, than that comparison shows.", "properties": {"density": {"bar": "missed, with an error in a change of 9%, against a bar of 5.5% and 80% for predicting no change", "least_change_taken_as_resolved": "10%"}, "Young's modulus": {"bar": "unchecked", "least_change_taken_as_resolved": "22%"}}}, "atoms_in_the_cell": {"Ir": 14, "Ni": 67, "Si": 19}, "density_g_per_cm3": 10.44, "youngs_modulus_gpa": 129.414, "mean_coordination": 12.08, "mean_bond_length_angstrom": 2.512, "formation_energy_ev_per_atom": -0.208, "bulk_modulus_gpa": 227.506, "shear_modulus_gpa": 46.048, "failures": [], "structure_from_the_learned_potential": {"cubic_cell_side_angstrom": 10.437, "positions_angstrom": {"Ir": [[8.928, 9.092, 9.373], [0.06, 6.116, 5.704], [4.823, 0.111, 0.813], [7.126, 5.044, 8.364], [2.823, 7.282, 8.871], [9.917, 6.691, 0.829], [6.535, 6.746, 6.317], [1.44, 3.742, 6.657], [5.223, 4.099, 2.059], [9.753, 0.445, 5.006], [7.812, 4.992, 1.777], [5.88, 0.824, 4.402], [2.527, 3.726, 1.698], [5.663, 0.495, 7.188]], "Ni": [[4.271, 9.694, 3.363], [3.858, 1.696, 2.979], [10.07, 1.228, 7.469], [7.195, 4.256, 5.994], [1.809, 10.358, 3.685], [0.428, 2.426, 0.853], [9.448, 5.367, 9.279], [3.351, 3.287, 4.788], [9.854, 2.54, 3.547], [6.598, 8.817, 10.308], [0.896, 5.781, 7.976], [6.059, 2.826, 7.881], [7.669, 10.422, 1.332], [7.752, 6.839, 9.945], [6.802, 3.313, 0.019], [1.851, 7.696, 0.549], [4.816, 4.227, 9.387], [2.126, 1.322, 7.496], [4.341, 8.009, 0.485], [0.775, 8.469, 2.525], [2.853, 9.786, 9.763], [8.812, 6.986, 7.604], [7.682, 7.483, 1.948], [6.17, 1.782, 2.037], [2.586, 3.107, 9.554], [6.877, 8.682, 7.822], [3.544, 0.719, 5.468], [9.537, 9.176, 6.894], [5.323, 4.765, 4.55], [5.124, 9.111, 5.681], [3.406, 5.343, 3.391], [3.316, 9.548, 7.331], [8.716, 9.122, 3.464], [1.286, 5.059, 10.268], [2.882, 8.553, 5.0], [3.635, 5.765, 0.582], [2.493, 1.24, 0.873], [8.425, 2.342, 1.672], [10.122, 0.444, 2.344], [9.25, 1.12, 10.023], [1.194, 4.351, 4.094], [7.533, 9.759, 5.64], [0.258, 3.242, 8.828], [1.487, 5.966, 2.106], [4.946, 4.95, 6.993], [4.163, 7.316, 6.858], [4.167, 1.32, 8.993], [1.412, 1.847, 5.122], [8.3, 2.74, 8.466], [3.222, 7.627, 2.674], [3.752, 2.907, 7.195], [7.755, 1.819, 6.07], [0.66, 9.9, 0.36], [0.257, 8.528, 4.843], [9.09, 4.536, 4.457], [2.791, 5.667, 5.774], [9.297, 4.504, 7.106], [5.414, 6.63, 2.448], [9.646, 6.621, 3.332], [1.547, 7.803, 6.814], [5.405, 6.874, 8.912], [7.306, 5.943, 4.017], [10.194, 4.378, 2.054], [0.97, 9.637, 8.338], [7.141, 3.227, 3.715], [6.494, 8.201, 4.051], [6.666, 0.997, 9.639]], "Si": [[9.321, 8.92, 1.301], [5.959, 8.926, 2.062], [2.669, 9.566, 1.649], [3.003, 4.986, 8.251], [5.445, 2.75, 5.645], [8.015, 0.944, 3.448], [4.613, 6.976, 4.635], [9.101, 3.622, 0.039], [4.432, 2.508, 0.515], [9.808, 2.822, 5.795], [0.321, 7.588, 9.146], [1.503, 2.041, 2.907], [1.389, 10.099, 6.093], [5.979, 5.688, 0.35], [1.11, 1.213, 9.457], [8.559, 7.588, 5.279], [1.627, 6.823, 4.122], [8.019, 0.37, 7.892], [4.927, 9.337, 8.939]]}}, "structure_relaxed_by_dft": {"cubic_cell_side_angstrom": 10.442, "positions_angstrom": {"Ir": [[9.091, 8.872, 9.217], [0.089, 6.268, 5.75], [4.795, 0.063, 0.795], [7.091, 5.03, 8.462], [3.067, 6.708, 8.86], [10.025, 6.915, 0.763], [6.558, 6.675, 6.274], [1.318, 3.924, 6.421], [5.179, 4.077, 2.133], [9.854, 0.467, 5.017], [7.749, 5.059, 1.684], [5.917, 0.855, 4.293], [2.517, 3.705, 1.73], [5.696, 0.544, 7.144]], "Ni": [[4.269, 9.763, 3.34], [3.867, 1.762, 2.936], [9.94, 1.066, 7.568], [7.143, 4.193, 6.131], [1.843, 10.395, 3.604], [0.374, 2.436, 0.809], [9.431, 5.277, 9.502], [3.31, 3.373, 4.685], [9.836, 2.655, 3.602], [6.778, 8.981, 10.283], [0.734, 5.813, 8.043], [5.912, 2.886, 7.892], [7.445, 10.35, 1.725], [7.774, 6.832, 10.045], [6.676, 3.348, 0.003], [2.077, 7.583, 0.531], [4.612, 4.262, 9.479], [1.949, 1.505, 7.509], [4.513, 7.896, 0.372], [0.803, 8.448, 2.471], [2.894, 9.526, 9.674], [8.773, 6.892, 7.637], [7.751, 7.554, 1.958], [6.154, 1.844, 1.994], [2.481, 2.909, 9.727], [6.944, 8.676, 7.744], [3.593, 0.855, 5.402], [9.576, 9.082, 6.779], [5.331, 4.833, 4.655], [5.158, 9.229, 5.556], [3.398, 5.397, 3.437], [3.364, 9.852, 7.329], [8.852, 9.116, 3.483], [1.363, 5.037, 10.299], [2.921, 8.6, 5.023], [3.638, 5.762, 0.855], [2.383, 1.125, 0.968], [8.405, 2.422, 1.728], [10.098, 0.507, 2.289], [9.133, 0.904, 10.148], [1.108, 4.454, 3.951], [7.564, 9.789, 5.589], [0.263, 3.202, 8.725], [1.47, 5.991, 2.113], [4.82, 5.091, 7.205], [4.29, 7.64, 6.991], [4.099, 1.3, 8.953], [1.453, 1.91, 5.087], [8.203, 2.658, 8.308], [3.353, 7.645, 2.704], [3.688, 2.892, 7.025], [7.728, 1.772, 5.992], [0.717, 9.726, 0.301], [0.392, 8.592, 4.819], [9.134, 4.549, 4.721], [2.874, 5.878, 5.866], [9.292, 4.558, 7.192], [5.508, 6.543, 2.536], [9.693, 6.565, 3.291], [1.703, 7.844, 6.953], [5.596, 6.997, 8.849], [7.382, 5.873, 3.986], [10.113, 4.478, 1.793], [0.987, 9.736, 8.231], [7.147, 3.308, 3.739], [6.576, 8.173, 4.041], [6.566, 1.073, 9.666]], "Si": [[9.195, 9.137, 1.165], [5.824, 8.748, 2.021], [2.719, 9.482, 1.602], [2.657, 4.534, 8.241], [5.423, 2.735, 5.569], [8.112, 1.046, 3.554], [4.645, 7.035, 4.738], [8.968, 3.328, 10.292], [4.392, 2.441, 0.537], [9.76, 2.718, 6.005], [0.769, 7.715, 9.164], [1.416, 2.049, 2.885], [1.505, 10.177, 6.045], [5.888, 5.704, 0.317], [1.008, 1.139, 9.508], [8.561, 7.57, 5.248], [1.678, 6.87, 4.117], [7.944, 0.275, 8.023], [5.024, 9.413, 8.927]]}}, "run_times": ["tight r²SCAN relaxation in our DFT code, 6 runs (100 atoms): 27 to 68 s each on 16 vCPUs (AMD EPYC, Intel Xeon).", "r²SCAN relaxations in our DFT code at a strain of each sign, 30 runs (100 atoms): 45 to 152 s each on 16 vCPUs (AMD EPYC, Intel Xeon)."]}